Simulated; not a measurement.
{"formula": "Zr4NiCu", "space_group": "Cmmm", "property": "magnetic ground state among collinear orders", "method": {"name": "r²SCAN", "program": "dft", "known_error": "On metals of V to Ni other than oxides and halides in our tests, it told rightly whether a magnet has a net moment or is an antiferromagnet in 82 of 96, made strong magnets' net moments 14% too large on average, and gave moments to 13 of 22 that have no magnetic order. Its competing phases and elements may have used any of our builds. Put on one zero, their energies agreed within 0.13 meV per atom in nine of ten, but about one magnetic run in fifty ended in another state."}, "notes": ["The moments are spins alone, and a site's is that within a sphere whose radius is about 0.4 of its atom's shortest bond.", "A label such as Zr1 counts that element's sites, in the structure's order.", "Plain r²SCAN's moments in the antiferromagnetic metals that we tested were about right where the measured ones are large, but 1 to 2 μB too high where those are about 2 μB or less. Plain r²SCAN also gives moments, small or large, to many metals that have no magnetic order."], "caution": "Some of these results are doubtful; see the notes after them.", "values": {"magnetic_order": "antiferromagnetic", "kind_of_order_is_decided_in_this_method": true, "net_moment_μB_per_formula_unit": 0.0, "site_moments_μB": {"Zr1": [0.06, -0.06], "Ni": [0.44, -0.44]}, "list_of_orders": [{"order": "the ground state's order (spins opposed in half of the Ni–Ni pairs at 4.54 Å and none at 5.95 Å)", "energy_meV_per_magnetic_atom": -8.5}, {"order": "parallel spins", "energy_meV_per_magnetic_atom": 0}, {"order": "spins opposed in none of the Ni–Ni pairs at 4.54 Å and all at 5.95 Å (0.3 μB on Ni)", "energy_meV_per_magnetic_atom": 8.8}, {"order": "spins opposed in half of the Ni–Ni pairs at 4.54 Å and half at 5.95 Å", "energy_meV_per_magnetic_atom": 9.6}, {"order": "spins opposed in all of the Ni–Ni pairs at 4.54 Å and half at 5.95 Å (0.2 μB on Ni)", "energy_meV_per_magnetic_atom": 17.3}]}, "structure": {"cell": {"a": 4.543, "b": 10.995, "c": 4.545}, "sites": [["Zr", "4i", 0, 0.3481, 0], ["Zr", "4j", 0, 0.1524, 0.5], ["Ni", "2a", 0, 0, 0], ["Cu", "2c", 0.5, 0, 0.5]], "relaxed_in": "r²SCAN", "starting_structure": "a calculated one from the Open Quantum Materials Database"}, "ground_state": {"method": "r²SCAN", "program": "dft", "energy_above_hull_meV_per_atom": 37}, "notes_on_the_results": {"notes": ["By their coarse meshes of k-points, the list's energies can be several meV off.", "Another structure of this formula, one from Alexandria in space group P4/mcc, lies 30 meV per atom below the crystal.", "Spins are opposed in half of the Ni–Ni pairs at 4.54 Å and in none at 5.95 Å. The spins form alternating (001) layers, 4.5 Å apart.", "This is the lowest state found from seven collinear starts. The list's distances and energies, per Ni, are from rougher runs with fewer k-points, on the structure relaxed from parallel spins. With the full k-points, and relaxed only where that promised a gain, this state lies 4.6 meV per Ni below parallel spins. Relaxing this order promised next to no gain, so its structure is the one to which the parallel start relaxed. The list leaves out further states, from +9.7 up."]}}